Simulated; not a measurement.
{"formula": "AgBiP2Se6", "space_group": "R-3", "property": "relaxed structure and ground state", "method": {"name": "r²SCAN-L", "program": "VASP 6.6.1", "in_general": "The crystal is relaxed with density functional theory in VASP, a plane-wave PAW code, using r²SCAN-L, a meta-GGA functional that takes the density's Laplacian in place of the orbitals' kinetic energy, with spin. DFT starts from a learned potential's guess (PET-MAD or PET-OMat) where that lies near the starting structure, and from the starting structure too where the guess goes far. A few collinear magnetic orders are tried wherever a moment survives, and the relaxation keeps the starting symmetry unless such an order lowers it. All this is at 0 K, for perfectly ordered crystals, without zero-point energy, spin–orbit coupling, a Hubbard U or long-range dispersion forces. VASP gives the energies, forces and stresses, and our own optimiser moves the atoms and the cell, with the stress corrected for the finite cutoff. With moments it converges badly in VASP at these settings. In our tests on 16 small magnets a tenth of its runs failed, and only four crystals had a result after four or more hours on 16 CPUs. Four elements that it doesn't take here converged in it to energies that seem too low by over 0.1 eV per atom, and a compound could do the same.", "caveats": ["Spin–orbit coupling, which is left out, may narrow or close this gap. In our tests on 266 insulators with bismuth, pooled over methods from PBE and r²SCAN to hybrids and G₀W₀, it took 0.45 eV off the gap in the median, and up to 1.7.", "In our tests this functional took one or more elements, which it isn't run on, to energies that seem too low by over 0.1 eV per atom. A compound could do the same."]}, "structure": {"cell": {"a": 6.723, "c": 41.615}, "sites": [["Ag", "6c", 0, 0, 0.0921], ["Bi", "6c", 0, 0, 0.4129], ["P", "6c", 0, 0, 0.2233], ["P", "6c", 0, 0, 0.278], ["Se", "18f", -0.0029, 0.3703, 0.6261], ["Se", "18f", 0.0126, 0.6468, 0.8732]], "relaxed_in": "r²SCAN-L", "starting_structure": "a measured one from the Crystallography Open Database", "before_relaxation": {"space_group": "R-3", "cell": {"a": 6.652, "c": 39.615}, "sites": [["Ag", "6c", 0, 0, 0.0944], ["Bi", "6c", 0, 0, 0.412], ["P", "6c", 0, 0, 0.2221], ["P", "6c", 0, 0, 0.279], ["Se", "18f", 0.0012, 0.3761, 0.6278], ["Se", "18f", 0.0098, 0.6437, 0.8712]]}}, "values": {"volume_Å3_per_atom": 27.15, "density_g_per_cm3": 5.21, "formation_energy_eV_per_atom": -0.222, "band_gap_eV": 1.49, "least_direct_gap_eV": 1.61, "magnetic_order": "none"}, "measured": ["Measured at an unlisted temperature: a = 6.652 Å and c = 39.615 Å (Gave et al., Inorganic Chemistry, 2005; COD 4327327). The relaxed volume is 7.3% larger. In the measured cell, the relaxed fractional coordinates put every atom within 0.10 Å of its measured place."], "notes_on_the_results": {"notes": ["Relaxed AgBiP₂Se₆: space group R-3, 20 atoms in the primitive cell, 27.15 Å³ per atom, 5.21 g/cm³", "Neighbours: Ag has 6 Se (3 at 2.82 and 3 at 3.03 Å) [AgSe₆ octahedron, angles 75 to 98°]. Bi has 6 Se (3 at 2.97 and 3 at 2.98 Å) [BiSe₆ octahedron, angles 81 to 96°]. P1 has 3 Se at 2.21 Å and 1 P at 2.28 Å. P2 has 3 Se at 2.20 Å and 1 P at 2.28 Å. Se1 has 1 P at 2.20 Å, 1 Bi at 2.98 Å and 1 Ag at 3.03 Å. Se2 has 1 P at 2.21 Å, 1 Ag at 2.82 Å and 1 Bi at 2.97 Å. The shortest Ag–Bi distance is 3.92 Å.", "The strongest bonds, judged by their lengths, form layers, and the shortest contact between those is Se–Se at 3.99 Å.", "DFT ends in this structure both from the starting structure and from a learned potential's guess.", "Formation energy: −0.222 eV per atom, from fcc Ag (space group Fm-3m), rhombohedral Bi (space group R-3m), black P (space group Cmce; measured enthalpies usually start from red P or else from white P, which lies higher) and trigonal Se (space group P3_121).", "Magnetism: no moments survive from a start with parallel spins.", "Band gap (r²SCAN-L): 1.49 eV, indirect, from a point near k = (0.15, 0.16, 0.18) to Γ. At their nearest, the two edges' k-points lie 0.29 Å⁻¹ apart. The least direct gap is 1.61 eV, at Γ. Spin–orbit coupling, which is left out, may narrow or close this gap. In our tests on 266 insulators with bismuth, pooled over methods from PBE and r²SCAN to hybrids and G₀W₀, it took 0.45 eV off the gap in the median, and up to 1.7. Here k is in the reciprocal axes of the conventional cell."]}, "run_times": {"this_calculation": ["VASP, r²SCAN-L single point (20 atoms, 16 k-points, spin-polarised, light settings): 2.7 min on 16 vCPUs (AMD EPYC).", "VASP, r²SCAN-L single point (20 atoms, 16 k-points, spin-polarised, light settings): 4.8 min on 4 vCPUs (AMD EPYC).", "The learned potential PET-OMat, finite-difference Hessian to precondition DFT's relaxation, 3 runs (20 atoms): 8 to 9 s each on 4 vCPUs, summing to 26 s.", "VASP, r²SCAN-L relaxation, 3 runs (20 atoms): from 6.4 min (16 k-points, 5 steps) to 11 min (49 k-points, 3 steps) on 16 vCPUs, summing to 25 min.", "VASP, r²SCAN-L single point with band energies (20 atoms, 25 k-points, bands at 97 k-points): 16 min on 16 vCPUs (AMD EPYC).", "Together these used 12 vCPU-hours."]}}